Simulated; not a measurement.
{"property": "XPS core-level shifts at a defect", "host": "wurtzite GaN", "formula": "GaN", "space_group": "P6_3mc", "defect": "an interstitial Ir", "symbol": "Ir_i(+3)", "charge": 3, "series": ["Core-level shifts of Ir in wurtzite GaN", "Core-level shifts of the host's atoms around an interstitial guest in wurtzite GaN"], "method": "Every value is calculated by DFT, and not measured, in the plane-wave PAW program VASP 6.6.1. The cell has 156 sites, on a lattice from r²SCAN in our DFT code, with one mean-value k-point, a cutoff of 410 eV, a finer grid for the density than usual and the PAW files Ga_d_GW, Ir and N. The start is the lowest state of this charge in an earlier search of many sites, shapes and spins, in r²SCAN and HSE06. Its relaxation is in the meta-GGA r²SCAN, as a closed shell. That state's bonds, charges and core levels are used to choose at most three atoms, within 5.5 Å of the defect. On that structure, r²SCAN, the screened hybrid HSE06 and the GGA PBEsol give each one's binding energy as the difference of two total energies (ΔSCF), without and with a whole core hole. Its electron leaves the cell, the valence electrons relax, and the atoms and the other core electrons are held. The hole has no spin, and there is no spin–orbit coupling. Such an energy holds a constant of the PAW file, so only its shift is given, from a reference in the same supercell. Our own code aligns each cell with the perfect one by its far atoms' core levels, and takes out the potential of a charged defect's images, as Kumagai and Oba's point charges (Phys. Rev. B 89, 195205) in the crystal's calculated static permittivity. Bader charges are from critic2, with the smooth valence density summed in the whole density's basins, so they can differ from all-electron ones. The warm-ups start from neutral atoms' density, which in a charged cell draws a harmless warning from VASP's mixer (BRMIX).", "definitions": "A positive shift is to a higher binding energy. It's that between two peaks of one sample, with one Fermi level, in the limit of few defects. A defect that moves the Fermi level also moves all the peaks together, which isn't counted. A charged defect's own potential is counted, with no screening by free carriers or by a nearby defect of the other sign. The initial-state part is from the Kohn–Sham core level in the ground state, and the screening part is the rest, which is negative where the electrons screen the hole better than at the reference. The final state is the one that an SCF with a closed shell reached, and there are no satellites, widths or intensities. Few atoms lie beside a dilute defect, so a shift doesn't show that its peak could be seen. A small v is a vacancy.", "lab_check": "This method missed its lab check, whose mark was a mean miss of 25%. On 36 shifts of a host's atom with one or two known bonds changed, r²SCAN's mean miss was 0.63 eV, or 56% of the measured shifts' mean size (59% in HSE06 and 52% in PBEsol). Of the 34 that were measured at 0.3 eV or more, it gave 33 the right sign and 1 almost no shift, but it gave the smaller shift of Si–H in silicon the wrong sign. All are lines of O, C, Si, Ge or As, so no metal's line was checked, and none was measured at a lone defect in a bulk crystal. They are of the same bond at a surface, at an interface or in a film, where its strain, screening and charge differ. Our shift was too large in 13 of the 14 where our defect was charged (mostly O–H), and too small in 15 of the 22 where it was neutral. On 6 shifts between two forms of a guest, mostly in heavily doped or implanted samples, r²SCAN's mean miss was 2.55 eV (89%), with every sign right. Most of that miss is from two shifts in SiO₂ between forms of opposite charge, which it made about 2.5 times too large.", "known_error": "In our tests in r²SCAN, a cell about twice as large moved 35 shifts at 16 charged defects by a mean 0.02 eV (1.5% of their mean size) and at most 0.08, and 12 shifts at 6 neutral ones by a mean 0.04 eV (6%) and at most 0.15, at a deep defect in silicon. A cutoff of 600 eV with harder PAW files for the light elements moved 20 shifts by a mean 0.01 eV (0.7%). Like atoms' core levels in the perfect cells differ by up to 0.04 eV, and mostly by under 0.01, so a shift of under 0.1 eV means little. Searching 47 defects again, with three times the random moves, found a state that was over 0.1 eV lower at 5 of their 154 stable charges (3%), all in oxides.", "notes": ["A list of an atom's neighbours stops at twelve or fourteen, and may skip mere contacts, so more atoms can lie within its range of lengths.", "Ir's PAW file holds its 5s and 5p shells frozen. It wasn't tested, but in our tests on gas molecules such files made W's and Pt's 4f shifts 31 and 4% larger than all-electron ΔSCF's in PySCF."], "lines": [{"line": "Ir 4f", "atom": "Ir1", "which": "the defect's own Ir", "neighbours_in_r²SCAN": "6 N at 2.17 to 2.22 Å and 6 Ga at 2.33 to 2.78 Å", "Bader_charge_in_r²SCAN_e": 0.71, "against": "the line of Ir_i(+1) in the same crystal", "shift_eV": {"r²SCAN": 2.23, "HSE06": 2.53, "PBEsol": 2.14}, "agreement_between_methods": "The three methods agree on the sign. They span 0.39 eV, or 17% of their mean size.", "parts_in_r²SCAN_eV": {"initial_state": 2.25, "screening": -0.02}, "alignment_and_images_included_in_r²SCAN_eV": 0.65, "reference_sites_in_r²SCAN": [{"neighbours": "3 N at 1.81 to 2.23 Å and 4 Ga at 2.29 to 2.66 Å", "Bader_charge_e": 0.0}]}, {"line": "Ga 2p", "atom": "Ga8", "which": "the Ga whose bonds the defect changes most, or one of several such, which is on or near a site of its own, 2.3 Å from the nearest part of the defect", "neighbours_in_r²SCAN": "4 N at 1.81 to 2.10 Å and 1 Ir at 2.33 Å", "Bader_charge_in_r²SCAN_e": 1.58, "against": "the line of Ga in the perfect crystal", "shift_eV": {"r²SCAN": 1.99, "HSE06": 2.08, "PBEsol": 1.9}, "agreement_between_methods": "The three methods agree on the sign. They span 0.18 eV, or 9% of their mean size.", "parts_in_r²SCAN_eV": {"initial_state": 2.14, "screening": -0.15}, "alignment_and_images_included_in_r²SCAN_eV": 1.06, "reference_sites_in_r²SCAN": [{"neighbours": "4 N at 1.95 Å", "Bader_charge_e": 1.61}]}, {"line": "N 1s", "atom": "N6", "which": "the N whose bonds the defect changes most, or one of several such, which is on or near a site of its own, 2.2 Å from the nearest part of the defect", "neighbours_in_r²SCAN": "4 Ga at 2.00 to 2.07 Å and 1 Ir at 2.22 Å", "Bader_charge_in_r²SCAN_e": -1.5, "against": "the line of N in the perfect crystal", "shift_eV": {"r²SCAN": 1.78, "HSE06": 1.89, "PBEsol": 1.74}, "agreement_between_methods": "The three methods agree on the sign. They span 0.15 eV, or 8% of their mean size.", "parts_in_r²SCAN_eV": {"initial_state": 2.11, "screening": -0.33}, "alignment_and_images_included_in_r²SCAN_eV": 1.06, "reference_sites_in_r²SCAN": [{"neighbours": "4 Ga at 1.95 Å", "Bader_charge_e": -1.61}]}], "structure_in_r²SCAN": {"shape": "One Ir lies between the sites, with 6 N at 2.17 to 2.22 Å and 6 Ga at 2.33 to 2.78 Å.", "largest_force_eV_per_Å": 0.02, "triplet_above_the_closed_shell_at_this_structure_and_k_point_eV": 2.38, "nearest_and_most_shifted_atoms": {"columns": "atom, x, y and z (Å from the defect's middle), Bader charge (e), and initial-state shift (eV; Ga 2p, Ir 4f and N 1s) from its own site in the perfect crystal, or for one of the defect's own atoms from its reference", "rows": ["Ir1 0.000 0.000 0.000 +0.71 +2.25", "N2 0.001 1.787 1.231 -1.52 +1.96", "N3 -1.553 -0.897 1.227 -1.52 +1.97", "N4 1.554 -0.894 1.230 -1.52 +1.96", "N5 -0.001 -1.804 -1.287 -1.50 +2.10", "N6 -1.567 0.903 -1.285 -1.50 +2.11", "N7 1.567 0.906 -1.285 -1.50 +2.10", "Ga8 -0.001 2.180 -0.833 +1.58 +2.14", "Ga9 1.889 -1.087 -0.836 +1.58 +2.14", "Ga10 -1.890 -1.090 -0.835 +1.58 +2.14", "Ga11 0.002 -1.933 1.983 +1.62 +1.35", "Ga12 -1.677 0.965 1.982 +1.62 +1.35", "Ga13 1.679 0.969 1.988 +1.62 +1.35", "Ga14 -0.007 -3.699 -0.656 +1.62 +1.09", "Ga15 3.215 1.850 -0.657 +1.62 +1.09", "Ga16 -3.213 1.854 -0.657 +1.62 +1.11"]}, "references": {"Ir_i(+1)": "One Ir lies between the sites, with 3 N at 1.81 to 2.23 Å and 4 Ga at 2.29 to 2.66 Å. Of the host's other atoms, these have drawn apart: Ga–N from 1.95 to 2.81 Å and Ga–N from 1.95 to 2.82 Å."}, "primitive_cell_Å": ["3.1839 0.0000 0.0000", "-1.5920 2.7574 0.0000", "0.0000 0.0000 5.1846"], "supercell_matrix": [[3, -1, 1], [-2, -3, 2], [1, -2, -2]], "nearest_image_Å": 12.6}, "run_times": ["r²SCAN relaxation in VASP, with core levels and a triplet's single point, 2 runs (157 atoms): 1,831 to 2,005 s each on 16 vCPUs (AMD EPYC).", "r²SCAN relaxation of the perfect cell in VASP, with core levels (156 atoms): 701 s on 16 vCPUs (AMD EPYC).", "r²SCAN single point in VASP, and its Bader charges in critic2, 3 runs (156 to 157 atoms): 396 to 607 s each on 16 vCPUs (AMD EPYC).", "r²SCAN single points without a core hole and with each, in VASP, from a semilocal warm-up, 4 runs (156 to 157 atoms): 797 to 2,162 s each on 16 vCPUs (AMD EPYC).", "HSE06 single point without a core hole, in VASP, from a semilocal warm-up, 3 runs (156 to 157 atoms): 2,948 to 4,529 s each on 16 vCPUs (AMD EPYC).", "HSE06 single point with a core hole, in VASP, from a semilocal warm-up, 6 runs (156 to 157 atoms): 1,786 to 3,765 s each on 16 vCPUs (AMD EPYC, Intel Xeon).", "PBEsol single points without a core hole and with each, in VASP, from a semilocal warm-up, 4 runs (156 to 157 atoms): 486 to 920 s each on 16 vCPUs (AMD EPYC).", "PBEsol single point without a core hole, in VASP, from a semilocal warm-up (156 atoms): 181 s on 16 vCPUs (Intel Xeon)."]}